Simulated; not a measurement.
{"formula": "Li4Dy3YS8", "space_group": "R-3m", "property": "effective masses", "method": {"name": "r²SCAN without spin–orbit coupling or phonons, as the bare bands' conductivity masses, averaged over each edge's carriers at 300 K", "program": "Our DFT code and BoltzTraP2 26.3.1", "known_error": "We have no test with 4f electrons in the core, and in our tests against HSE06 with spin–orbit coupling, r²SCAN's mean masses were 8% off for the electrons of 12 semiconductors and 13% off for the holes of nine, which were mostly too light."}, "notes": ["A carrier's mass is the harmonic mean over directions.", "The distance to the next band is the least at one k-point, among the states within 0.1 eV of the edge.", "Real 4f levels, which are left out, can lie within the gap, and then take the place of a band edge.", "The calculated cell is nearly 4 copies of a smaller one. That folds the bands, so the next band can be the same one, brought from another wavevector.", "The remaining notes are on the crystal's structure and ground state.", "Dy is calculated as trivalent, with its 4f electrons held in the core, so their moment and levels are left out. Its PAW file is pslibrary's, regenerated with an added f projector that was set by agreement with VASP.", "The gap in r²SCAN is usually too narrow, but the 4f levels that are left out, above all Pr's and Tb's, can really lie inside a wide gap, and make the real one narrower still."], "structure": {"cell": {"a": 7.809, "c": 18.514}, "sites": [["Li", "3a", 0, 0, 0], ["Li", "9e", 0.5, 0, 0], ["Dy", "9d", 0.5, 0, 0.5], ["Y", "3b", 0, 0, 0.5], ["S", "6c", 0, 0, 0.2498], ["S", "18h", 0.1665, 0.8335, 0.0835]], "relaxed_in": "r²SCAN", "starting_structure": "a calculated one from the Alexandria database"}, "values": {"electron_mass_mₑ": 0.49, "electron_masses_by_direction_mₑ": {"in the ab plane": 0.46, "along c": 0.57}, "electron_density_of_states_mass_mₑ": 1.1, "effective_density_of_conduction_states_at_300_K_per_cm3": 3e+19, "distance_to_the_next_conduction_band_eV": 0.0, "hole_mass_mₑ": 0.96, "hole_masses_by_direction_mₑ": {"in the ab plane": 2.2, "along c": 0.45}, "hole_density_of_states_mass_mₑ": 2.7, "effective_density_of_valence_states_at_300_K_per_cm3": 1.1e+20, "distance_to_the_next_valence_band_eV": 0.06}, "ground_state": {"method": "r²SCAN", "program": "our DFT code", "energy_above_hull_meV_per_atom": 0, "magnetic_order_without_4f_moments": "none"}, "notes_on_the_results": {"notes": ["Two bands meet at the conduction bottom, to within 5 meV."]}, "run_times": {"this_property": ["Our DFT code, r²SCAN single point with band energies, 2 runs (16 atoms, 3×3×3 k-mesh): 12 s (bands at 28 k-points) and 12 s (bands at 1 k-point) on 4 vCPUs (Intel Xeon).", "Our DFT code, r²SCAN single point with band energies, 5 runs (16 atoms, 3×3×3 k-mesh): from 9 s (bands at 134 k-points) to 20 s (bands at 320 k-points) on 16 vCPUs, summing to 82 s.", "BoltzTraP2, band interpolation and Boltzmann transport (16 atoms, 6 bands, 568 irreducible k-points): 16 s on 4 vCPUs (Intel Xeon).", "Together these used 25 vCPU-minutes."]}}